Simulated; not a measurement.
{"formula": "Y6Ge2C", "space_group": "P2_1/c", "property": "relaxed structure and formation energy", "method": {"name": "r²SCAN", "program": "dft", "known_error": "On alloys and other crystals with few anions or none in our tests, it missed measured formation enthalpies by 0.05 eV per atom and volumes by 1.5% on average. Its competing phases and elements may have used any of our builds. Put on one zero, their energies agreed within 0.13 meV per atom in nine of ten, but about one magnetic run in fifty ended in another state."}, "notes": ["A learned potential took the relaxation's first steps, and DFT finished it. No distortion of lower symmetry was looked for, except any that an order of spins or orbitals brings, so the crystal may be unstable against one.", "The hull is built from a list of measured and predicted phases of these elements, in the same method. Most of those were relaxed by a learned potential and then loosely by DFT, which in a few left the potential's cell as it was.", "In our tests the cohesive energies of 22 transition metals missed by 0.4 eV per atom on average, and a compound carries its elements' errors in proportion.", "The states at the Fermi level are averaged over about 0.1 eV.", "A label such as Y1 counts that element's sites, in the structure's order.", "The formation energy is relative to hcp Y (ferromagnetic in r²SCAN, unlike the real metal; the moments lower that metal by about 40 meV per Y atom), diamond Ge and graphite.", "Our list of phases has no other structure of this formula, so none was compared.", "r²SCAN can give a metal moments that are too large, or that the real one lacks, and can choose the wrong order."], "caution": "Some of these results are doubtful; see the notes after them.", "structure": {"cell": {"a": 6.355, "b": 7.513, "c": 11.311, "beta": 122.34}, "sites": [["Y", "4e", 0.1213, 0.0328, 0.2448], ["Y", "4e", 0.2038, 0.6968, 0.0542], ["Y", "4e", 0.3749, 0.1684, 0.0549], ["Ge", "4e", 0.313, 0.1105, 0.7512], ["C", "2a", 0, 0, 0]], "relaxed_in": "r²SCAN", "before_relaxation": {"source": "a calculated one from the Alexandria database", "space_group": "P2_1/c", "cell": {"a": 6.315, "b": 7.686, "c": 11.253, "beta": 123.1}, "sites": [["Y", "4e", 0.1307, 0.033, 0.248], ["Y", "4e", 0.2001, 0.7031, 0.0536], ["Y", "4e", 0.3816, 0.1629, 0.0564], ["Ge", "4e", 0.3087, 0.1127, 0.7438], ["C", "2a", 0, 0, 0]]}}, "values": {"formation_energy_eV_per_atom": -0.677, "energy_above_hull_meV_per_atom": 12, "cohesive_energy_eV_per_atom": 5.13, "band_gap_eV": 0.0, "states_at_fermi_level_per_eV_per_atom": 0.59, "unenhanced_sommerfeld_coefficient_mJ_per_K2_per_mol_of_atoms": 1.39, "density_g_per_cm3": 5.03, "volume_Å3_per_atom": 25.35, "magnetic_order": "ferromagnetic", "kind_of_order_is_decided_in_this_method": false, "net_moment_μB_per_formula_unit": 3.54, "dimensions_of_bonding": 3, "is_polar": false, "nearest_neighbours_Å": {"Y–C": 2.46, "Y–Ge": 2.91}, "neighbours": {"Y1": "1 C at 2.46 Å, 3 Ge (1 at 2.93, 1 at 2.99 and 1 at 3.73 Å) and 8 Y at 3.46 to 3.89 Å", "Y2": "1 C at 2.53 Å, 3 Ge (2 at 3.02 and 1 at 3.32 Å) and 9 Y at 3.35 to 3.83 Å", "Y3": "1 C at 2.47 Å, 3 Ge (1 at 2.91, 1 at 2.96 and 1 at 3.27 Å) and 8 Y at 3.35 to 3.75 Å", "Ge": "9 Y (8 at 2.91 to 3.32 and 1 at 3.73 Å)", "C": "6 Y (2 at 2.46, 2 at 2.47 and 2 at 2.53 Å) [CY₆ octahedron, angles 84 to 96°]"}, "lowest_mixture_of_other_formulas": [{"formula": "Y5Ge3", "space_group": "P6_3/mcm", "share_of_atoms": 0.593, "formation_energy_eV_per_atom": -0.927, "structure_is_from": "the Materials Project"}, {"formula": "Y2C", "space_group": "R-3m", "share_of_atoms": 0.333, "formation_energy_eV_per_atom": -0.418, "structure_is_from": "the Materials Project"}, {"formula": "Y", "share_of_atoms": 0.074}], "energy_above_that_mixture_meV_per_atom": 12}, "notes_on_the_results": {"notes": ["A rougher run with slight opposed spins ended close enough in energy to parallel spins that those may not be the lowest, so the kind of order isn't decided."]}, "run_times": {"relaxation_and_ground_state": ["The learned potential PET-MAD, first guess at the structure, which DFT may not use (18 atoms): 14 s on 4 vCPUs (AMD EPYC).", "r²SCAN single point (18 atoms, 24 k-points, spin-polarised): 26 s on 4 vCPUs (AMD EPYC).", "r²SCAN single point, 18 runs: from 9 s (18 atoms, 96 k-points, light settings) to 1.8 min (36 atoms, 96 k-points, spin-polarised) on 16 vCPUs (AMD EPYC), summing to 14 min.", "r²SCAN relaxation, 2 runs (spin-polarised, 6 steps): 46 s (18 atoms, 90 k-points) and 2.8 min (36 atoms, 48 k-points) on 16 vCPUs (AMD EPYC).", "r²SCAN single point with band energies (18 atoms, 200 k-points, bands at 168 k-points, spin-polarised): 78 s on 16 vCPUs (AMD EPYC).", "Together these used 5.2 vCPU-hours."]}}